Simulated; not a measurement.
{"formula": "La4InSb2", "space_group": "I-42d", "property": "a calculation that gave no result", "of": {"calculation": "the spins' linear response", "settings": {"transition": "Curie", "functional": "r2SCAN"}}, "method": {"name": "the spins' linear response, for the crystal as relaxed in r²SCAN+rVV10", "program": "dft"}, "caution": "The crystal's structure or ground state is in some doubt; see the notes after the results.", "structure": {"cell": {"a": 9.695, "c": 9.803}, "sites": [["La", "16e", 0.0702, 0.1792, 0.304], ["In", "4a", 0, 0, 0], ["Sb", "8d", 0.3761, 0.25, 0.125]], "relaxed_in": "r²SCAN+rVV10", "starting_structure": "a calculated one, made by putting other elements into a structure from the Materials Project or the Crystallography Open Database and relaxing it with the learned potential PET-OMat"}, "ground_state": {"method": "r²SCAN+rVV10", "program": "dft", "energy_above_hull_meV_per_atom": 21, "magnetic_order": "ferromagnetic", "kind_of_order_is_decided_in_this_method": false}, "notes_on_the_results": {"notes": ["The calculation in r²SCAN gave no ordering temperature. In this calculation the moments die, so there is nothing to couple.", "The remaining notes are on the crystal's structure and ground state.", "The magnetic order is undecided, since the lowest states are too close to rank with confidence. DFT often gives a metal weak moments that the real one lacks, so this one's may not be real."]}, "run_times": {"this_calculation": ["r²SCAN single point (14 atoms, 32 k-points, spin-polarised, light settings): 38 s on 4 vCPUs (AMD EPYC)."]}}